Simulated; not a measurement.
{"formula": "Rb2TeI6", "space_group": "Fm-3m", "property": "an insulator's quasiparticle gap, as photoemission measures it", "method": {"name": "a repeat of G₀W₀, starting from the crystal as relaxed in r²SCAN+rVV10", "program": "VASP 6.6.1", "settings": {"start": "r²SCAN"}, "as_run": ["G₀W₀ was repeated only on a coarser k-mesh and with the smaller bases, with no estimate of the repeat's own error. The corrections for finer meshes and for the largest basis are our DFT code's in both results, and are unchecked."], "by_quantity": ["band gap, least direct gap: G₀W₀ from r²SCAN"], "the_first_calculation_in_general": "One step of many-body perturbation theory corrects a starting functional's band edges for screened exchange and correlation. Excitons, phonons and spin–orbit coupling, which usually lower absorption edges, are left out. Started from r²SCAN it averaged 0.1 eV above 24 simple solids' measured gaps, and started from HSE06 0.3, scattering by 0.2. From r²SCAN, shallow filled d levels left gaps too narrow, by 1.4 eV in CuCl and 0.5 in ZnO, probably partly because our basis is incomplete. Our DFT code calculates the quasiparticle levels. Our own scripts extrapolate them in plane waves and k-points, interpolate the corrections onto the crystal's denser bands, and for heavy atoms may estimate spin–orbit coupling from its effect in r²SCAN."}, "notes": ["VASP repeated G₀W₀ from r²SCAN on the ground state's structure, with its own PAW files, on 1 k-point. A band edge lies off that mesh, so the two codes are taken to differ there as they do on it. VASP also repeated the runs that extrapolate the basis, up to a cutoff of 165 eV in the screening, on a coarse mesh. The corrections for finer meshes and higher cutoffs are our DFT code's."], "caution": "Some of these results are doubtful; see the notes after them.", "structure": {"cell": {"a": 11.579}, "sites": [["Rb", "8c", 0.25, 0.25, 0.25], ["Te", "4a", 0, 0, 0], ["I", "24e", 0.2535, 0, 0]], "relaxed_in": "r²SCAN+rVV10", "starting_structure": "a calculated one from the Materials Cloud three-dimensional crystals database, as copied in the data set Massive Atomic Diversity"}, "values": {"band_gap_by_G₀W₀_from_r²SCAN_in_eV": 2.2, "least_direct_gap_by_G₀W₀_from_r²SCAN_in_eV": 2.75, "excess_of_the_least_direct_gap_over_the_band_gap_by_G₀W₀_from_r²SCAN_in_eV": 0.54}, "notes_on_the_results": {"notes": ["Band gap by G₀W₀: 2.20 eV with VASP's runs in place of those of our DFT code, against 2.15 from our DFT code alone. The least direct gap is 2.75 eV, against 2.69.", "G₀W₀ was repeated only on a coarser k-mesh and with the smaller bases, with no estimate of the repeat's own error. The corrections for finer meshes and for the largest basis are our DFT code's in both results, and are unchecked."]}, "run_times": {"this_calculation": ["VASP, G₀W₀@r²SCAN quasiparticle energies with their ground state, 2 runs (9 atoms, 1 k-point): 3.9 min (976 bands, 100 eV screening cutoff) and 4.1 min (1,040 bands, 105 eV screening cutoff) on 16 vCPUs (AMD EPYC).", "VASP, G₀W₀@r²SCAN quasiparticle energies with their ground state (9 atoms, 1 k-point, 1,980 bands, 165 eV screening cutoff): 11 min on 60 vCPUs (AMD EPYC).", "Together these used 13 vCPU-hours."]}}